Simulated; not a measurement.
{"formula": "Sn2TeAt2", "space_group": "R-3m", "property": "spin–orbit splittings at the band edges", "method": {"name": "r²SCAN with spin–orbit coupling", "program": "dft", "known_error": "In our tests on 11 semiconductors with no atom heavier than tellurium, r²SCAN's split-off energies were typically 5% under the measured ones (in Carrier and Wei, arXiv:cond-mat/0403409), while its gaps are usually too narrow, and its spin splittings have had only one test against measurement (Sakano et al., arXiv:1205.3005)."}, "notes": ["The bands, and so the gap, were made self-consistent with spin–orbit coupling, with no atom moved.", "The crystal has an inversion, which with time reversal keeps every level twofold, so no band's spins are split.", "The remaining notes are on the crystal's structure and ground state.", "Nearly all the compounds of At from which the hull is built are copies of like elements' compounds, so a missing competing phase is likelier than usual.", "Spin–orbit coupling, left out unless a result names it, is strong in At. In our r²SCAN tests it raised four astatides' formation energies by 0.2 eV per At atom, lowered KAtF₄'s by as much, and narrowed the astatides' gaps by up to 0.9 eV.", "The ground state's two gaps alone don't show whether spin–orbit coupling has inverted the bands.", "Without spin–orbit coupling, a narrow gap in r²SCAN+rVV10 of a compound of Sb, Te, Hg or Tl can be too wide as well as too narrow.", "With spin–orbit coupling a gap in r²SCAN+rVV10 is usually too narrow, unless the bands are inverted, so it needn't be nearer the real one than the gap without."], "caution": "Some of these results are doubtful; see the notes after them.", "structure": {"cell": {"a": 4.508, "c": 32.584}, "sites": [["Sn", "6c", 0, 0, 0.3891], ["Te", "3a", 0, 0, 0], ["At", "6c", 0, 0, 0.2172]], "relaxed_in": "r²SCAN+rVV10", "starting_structure": "a guess, made by putting other elements into another crystal's structure, with its cell estimated from like compounds, by learned potentials and a fit to DFT's volumes"}, "values": {"r²SCAN_gap_without_the_coupling_eV": 0.71, "r²SCAN_gap_with_the_coupling_eV": 0.37, "valence_top_at": "Γ", "conduction_bottom_at": "Γ", "valence_spin_splitting_meV": 0, "valence_spin_splitting_coefficient_α_eV_Å": 0, "conduction_spin_splitting_meV": 0, "conduction_spin_splitting_coefficient_α_eV_Å": 0}, "ground_state": {"method": "r²SCAN+rVV10", "program": "dft", "energy_above_hull_meV_per_atom": 8, "magnetic_order": "none"}, "notes_on_the_results": {"notes": ["In so narrow a gap the coupling may have inverted the bands, which this calculation doesn't check.", "Without the coupling, neither edge is a threefold level that lies clear of the other bands, so no split-off energy is given."]}, "run_times": {"this_property": ["r²SCAN single point, 2 runs (5 atoms): 3 s (50 k-points) and 7 s (256 k-points) on 4 vCPUs (Intel Xeon).", "r²SCAN single point with band energies, 2 runs (5 atoms, 121 k-points): 5 s (bands at 3 k-points) and 12 s (bands at 94 k-points) on 4 vCPUs (Intel Xeon).", "r²SCAN+SOC single point with band energies (5 atoms, 100 k-points, with a search for the band edges over many further k-points): 69 s on 16 vCPUs (Intel Xeon).", "Together these used 20 vCPU-minutes."]}}